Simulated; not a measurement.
{"step": "H in the O vacancy + H on a nearby anion → the vacancy + H₂, in a cell of charge +2", "site": "a vacancy of O", "place": "1.0 Å into the amorphous SiO₂ from interface 1, the metal face, (0001), of Al₀.₂₅Ga₀.₇₅N under SiO₂", "stack": "SiO₂ on the polar faces of Al₀.₂₅Ga₀.₇₅N", "series": ["the reactions of one O vacancy (at O238, a vacancy of O) in a stack of SiO₂ on the polar faces of Al₀.₂₅Ga₀.₇₅N, by the reagent"], "model": "The clean cell has 266 atoms and is 11.5 × 11.5 Å in the plane. It repeats 12 Å of Al₀.₂₅Ga₀.₇₅N and 13 Å of amorphous SiO₂, with no vacuum. In the plane the Al₀.₂₅Ga₀.₇₅N has r²SCAN's lattice constant of GaN (a = 3.184 Å). About a quarter of each plane's cations are Al, at random, but its band edges are an ordered alloy's. The film is one small, fully bonded network of about 2.3 g/cm³, which stands in for the glass. Interface 1 has nine Ga–O and three Al–O bonds to the film. Interface 2 has seven N–Si and four N–Ga bonds to the film, with four Ga atoms in the film beside it. Both faces' bonding was chosen by counting electrons, to fill every bond and to offset the crystal's polarisation. The cell has one threefold Al atom and three threefold O atoms. The cell began with the bonds of a model of SiO₂ on the polar faces of GaN. That is one of 48 networks that were annealed by switching bonds under a model of springs, with six H atoms on chosen sorts of site. The learned potential PET-MAD relaxed the lowest, and r²SCAN chose among eight for a low energy, a clean gap, a small field in the channel and a usual density. The cell was aged until 47 anneals and pushes with PET-MAD proposed nothing that r²SCAN put 0.01 eV lower. r²SCAN then relaxed its atoms and its period. A real interface has many local structures, and this is only one.", "method": "Plane-wave PAW DFT in our DFT code, with waves that fade out about a cutoff of 510 eV and end at 561, the one k-point (¼, ¼, ¼) and 0.01 eV of Gaussian smearing. A model of springs sketched routes for this step, with its possible partners and the sides from which they meet. A learned potential followed those, and proposed 4 routes. The meta-GGA r²SCAN took a single point at each one's top, and relaxed the ends of the lowest 1, with all atoms free in a fixed lattice. It ran a climbing-image nudged elastic band of five inner images on 1 of them. The screened hybrid HSE06 then relaxed that route's ends and band again. The values in the double range-separated hybrid HISS are single points on HSE06's structures. A charge's periodic images are removed by this study's own solution of Komsa and Pasquarello's model for layered dielectrics. A band edge is the bulk's in the same functional, lined up by the potential in its layer. Every functional's start, top and end were solved with a search for lower electronic states. This is one step at one site of one model, and another mechanism can be lower. The energies have no vibrations, tunnelling or temperature.", "known_errors": "Against 10 measured activation energies of H₂'s reaction with dangling bonds and of the H's loss, with zero-point terms, HSE06 was 0.35 eV off on average (16% of their size). That missed our marks, but beat predicting no change between like cases. The others' mean misses were: HISS 0.36 eV (17%), r²SCAN 0.39 eV (18%). At the Si and Ge of a channel, its barriers counted from H₂ in the gas were on average 0.33 eV too low (21%), and its energies to free an H atom 0.48 eV too high (18%). Some of the measured barriers count from H₂ dissolved in the oxide, which could move that first error by 0.1 eV (6%) either way. Those are all in Si, SiGe, SiC or SiO₂, and no other material's, passivant's or step's energy was checked. In 162 cases drawn at random, a wider search from another seed found a top over 0.1 eV lower in r²SCAN for 11, by up to 1.05 eV (65% of its barrier). In 124 cases, VASP's r²SCAN barrier on the same structures differed by 0.01 eV on average (0.9%).", "notes": ["In HSE06 and r²SCAN the end's H₂ is stretched, so it is bound to the site and not free."], "conventions": "The reaction energy is the end's less the start's. Each is this route's own local minimum, with the reactants or the products side by side, and their lowest form can lie well under it. Atoms keep their numbers in the clean stack, but for added ones and the site's own H, which follow those, and z runs across the layers. Each near atom is given in one periodic image, so a bond may cross the cell's edge. An IAO charge is an atom's charge in our DFT code's intrinsic atomic orbitals. This thin cell's gap is wider than the bulk's, so it can hold a carrier on atoms that it would leave in a thick layer.", "bonds_in_HSE06": {"broken": ["Si185–H267", "O242–H268"], "formed": ["H267–H268"]}, "barrier_eV": {"HSE06": 0.9, "HISS": 0.97, "r²SCAN": 0.81}, "reverse_barrier_eV": {"HSE06": 0.05, "HISS": 0.09, "r²SCAN": 0.04}, "reaction_energy_eV": {"HSE06": 0.85, "HISS": 0.88, "r²SCAN": 0.77}, "agreement_of_the_functionals": {"spread_of_the_barrier": "0.16 eV, or 18% of HSE06's barrier", "all_give_the_reaction_energy_one_sign": true}, "paths": {"HSE06": {"distance_along_it_angstrom": [0.0, 0.54, 1.05, 1.64, 2.16, 2.71, 3.27], "uncorrected_energy_eV": [0.0, 0.04, 0.19, 0.3, 0.45, 0.99, 0.95], "lengths_angstrom": {"Al145–H267": [2.2, 2.32, 2.49, 2.72, 3.03, 3.07, 3.06], "Si185–H267": [1.54, 1.53, 1.52, 1.52, 1.52, 1.74, 1.95], "O242–H268": [1.03, 1.0, 0.97, 0.98, 1.01, 1.51, 1.95], "H267–H268": [2.78, 2.54, 2.08, 1.59, 1.33, 0.85, 0.78]}}, "r²SCAN": {"distance_along_it_angstrom": [0.0, 0.48, 1.04, 1.63, 2.1, 2.64, 3.2], "uncorrected_energy_eV": [0.0, 0.04, 0.19, 0.31, 0.45, 0.91, 0.87], "lengths_angstrom": {"Al145–H267": [2.16, 2.27, 2.42, 2.72, 2.99, 3.03, 3.01], "Si185–H267": [1.55, 1.54, 1.53, 1.53, 1.53, 1.76, 1.99], "O242–H268": [1.04, 1.01, 0.98, 0.98, 1.02, 1.53, 1.97], "H267–H268": [2.76, 2.55, 2.06, 1.57, 1.31, 0.84, 0.78]}}}, "hydrogen's_vibrations_in_r²SCAN": {"moving_atoms_with_all_others_held": ["H267", "H268"], "harmonic_modes_per_cm": {"start": [873, 894, 939, 1419, 1762, 2426], "top": [118, 562, 933, 1012, 1392, 2914], "end": [409, 441, 647, 690, 1042, 3791]}, "note": "The top's unstable mode needs atoms that are held here, so it isn't among these, and the top's zero-point term keeps a mode too many.", "zero_point_energy_to_add_eV": {"barrier": {"H": -0.086, "D": -0.061}, "reverse_barrier": {"H": -0.006, "D": -0.004}, "reaction_energy": {"H": -0.08, "D": -0.057}}}, "rates": {"about": "Estimates as (kT/h) exp(−barrier/kT), with any zero-point term above, and with no entropy or tunnelling. They are for atoms that already lie as at that end, so the supply of a reactant isn't in them. A barrier under 0.15 eV has none, nor has a path with no top between its ends, or an end that is held or that lies over a dip. The isotope ratio is from the harmonic partition functions of the modes above. An error of 0.1 eV is a factor of 18 at 125 °C, and of 6 at 400 °C.", "forward at 125 °C": {"log10_per_second": {"HSE06": 2.6, "HISS": 1.7, "r²SCAN": 3.8}, "spread_in_decades": 2.1, "rate_over_that_with_D_for_every_moving_H": 1.5}, "forward at 400 °C": {"log10_per_second": {"HSE06": 7.1, "HISS": 6.5, "r²SCAN": 7.7}, "spread_in_decades": 1.2, "rate_over_that_with_D_for_every_moving_H": 1.1}}, "electrons_in_HSE06": {"gap of Al₀.₂₅Ga₀.₇₅N, eV": 3.72, "start": {"iao_charges": {"H267": -0.23, "H268": 0.39, "Si185": 1.63, "Al145": 1.15, "O242": -0.78}, "localised orbitals over the valence edge of Al₀.₂₅Ga₀.₇₅N": [{"eV": 4.48, "spin": "both", "filling": 0.0, "largest_shares": {"Al145": 0.1, "H267": 0.08, "Ga137": 0.03, "N127": 0.03}}]}, "top": {"iao_charges": {"H267": -0.06, "H268": 0.2, "Si185": 1.76, "Al145": 1.17, "O242": -0.89}}, "end": {"iao_charges": {"H267": 0.05, "H268": 0.08, "Si185": 1.79, "Al145": 1.17, "O242": -0.93}}}, "ends_in_HSE06": {"start": [{"atom": "H267", "bonds_angstrom": {"Si185": 1.543}}, {"atom": "H268", "bonds_angstrom": {"O242": 1.026}}, {"atom": "Si185", "bonds_angstrom": {"H267": 1.543, "O153": 1.598, "O228": 1.621, "O243": 1.634}, "bond_angles_degrees": [103.4, 106.4, 108.5, 108.6, 114.4, 114.9]}, {"atom": "Al145", "bonds_angstrom": {"N130": 1.836, "N127": 1.842, "N129": 1.846}, "bond_angles_degrees": [115.3, 115.6, 117.8]}, {"atom": "O242", "bonds_angstrom": {"H268": 1.026, "Si189": 1.707, "Si201": 1.735}, "bond_angles_degrees": [99.8, 115.8, 140.9]}], "end": [{"atom": "H267", "bonds_angstrom": {"H268": 0.785}}, {"atom": "H268", "bonds_angstrom": {"H267": 0.785}}, {"atom": "Si185", "bonds_angstrom": {"O228": 1.571, "O153": 1.571, "O243": 1.586}, "bond_angles_degrees": [115.2, 119.7, 121.5]}, {"atom": "Al145", "bonds_angstrom": {"N130": 1.816, "N127": 1.831, "N129": 1.841}, "bond_angles_degrees": [118.4, 120.3, 121.2]}, {"atom": "O242", "bonds_angstrom": {"Si189": 1.617, "Si201": 1.646}, "bond_angles_degrees": [137.8]}]}, "near_atoms_in_HSE06_angstrom": {"start": {"H268": [-0.32, 1.18, 1.34], "H267": [-0.12, -0.5, -0.86], "O242": [0.56, 1.42, 0.87], "Si185": [0.85, -1.51, -0.2], "O228": [1.21, -0.99, 1.29], "Si189": [1.65, 0.48, 1.79], "Si201": [0.52, 2.84, -0.13], "O153": [2.18, -1.5, -1.08], "O214": [-1.31, 0.83, 2.34], "O247": [-0.88, 2.74, -0.88], "O243": [0.01, -2.92, -0.26], "O261": [-2.41, -2.34, -0.98], "O152": [1.83, 2.6, -0.99], "Al145": [-0.57, -0.09, -2.97], "Si180": [-2.52, 1.82, 1.82], "O220": [1.07, 0.72, 3.28], "O226": [3.11, 0.93, 1.39], "N129": [0.73, -1.33, -3.36], "Si204": [-1.61, -3.47, -0.17], "N130": [-0.12, 1.66, -3.32], "Si195": [-0.49, 0.64, 3.79], "O233": [-1.86, 3.3, 1.59], "O260": [0.56, 4.03, 0.96], "N127": [-2.32, -0.54, -3.31], "Ga146": [-1.43, 2.96, -2.62], "Ga139": [-2.77, -2.34, -2.73], "Ga114": [0.76, -1.35, -5.34], "Ga115": [-0.14, 1.74, -5.28], "N100": [-0.59, -0.07, -5.86], "Ga112": [-2.39, -0.55, -5.29]}, "top, those over 0.1 Å from the start": {"H268": [0.0, 0.0, 0.0], "H267": [-0.34, -0.69, -0.37], "O242": [0.62, 1.2, 0.69], "Si185": [0.99, -1.71, 0.11], "O228": [1.42, -1.08, 1.5], "Si201": [0.54, 2.66, -0.12], "O153": [2.05, -1.48, -1.04], "O214": [-1.4, 0.62, 2.43], "O243": [0.06, -3.0, 0.06], "O261": [-2.16, -2.25, -0.98], "Al145": [-0.61, -0.03, -3.36], "Si180": [-2.46, 1.68, 1.81], "O233": [-1.8, 3.17, 1.6], "O260": [0.62, 3.84, 0.99], "Ga115": [-0.14, 1.83, -5.33]}, "end, those over 0.1 Å from the start": {"H268": [-0.21, -0.28, -0.15], "H267": [-0.63, -0.88, -0.42], "O242": [0.64, 1.26, 0.71], "Si185": [1.02, -1.77, 0.15], "O228": [1.38, -1.07, 1.51], "Si201": [0.55, 2.68, -0.11], "O153": [2.02, -1.5, -1.03], "O214": [-1.4, 0.62, 2.43], "O243": [0.07, -3.04, 0.1], "O261": [-2.1, -2.25, -0.98], "O152": [1.84, 2.69, -1.05], "Al145": [-0.6, -0.03, -3.37], "Si180": [-2.44, 1.68, 1.81], "O233": [-1.79, 3.17, 1.6], "O260": [0.61, 3.9, 0.97], "Ga115": [-0.13, 1.83, -5.33]}}, "run_times": ["r²SCAN relaxation in our DFT code (266 atoms): 43 s on 16 vCPUs (AMD EPYC).", "r²SCAN single point with a search for lower states in our DFT code, 4 runs (266 to 267 atoms): 146 to 293 s each on 16 vCPUs (AMD EPYC, Intel Xeon).", "sketches of the reaction's routes from a model of springs: 6 s on 2 vCPUs (AMD EPYC).", "searches for saddles and their ends with a learned potential, and not DFT (267 atoms): 54 s on one shared H100.", "r²SCAN single point in our DFT code, 4 runs (267 atoms): 41 to 93 s each on 16 vCPUs (AMD EPYC, Intel Xeon, Intel Xeon 6975P-C).", "r²SCAN relaxation of a reaction's end in our DFT code, 2 runs (267 atoms): 158 to 268 s each on 16 vCPUs (Intel Xeon).", "r²SCAN elastic band in our DFT code (267 atoms): 1,040 s on 16 vCPUs (AMD EPYC).", "HSE06 relaxation in our DFT code (266 atoms): 25 s on one H100.", "HSE06 single point with a search for lower states in our DFT code (266 atoms): 35 s on one H200.", "HSE06 relaxation of a reaction's end in our DFT code, 2 runs (267 atoms): 655 to 1,813 s each on 16 vCPUs (AMD EPYC 9755, Intel Xeon).", "HSE06 elastic band in our DFT code (267 atoms): 2,267 s on 32 vCPUs (AMD EPYC).", "HSE06 single point with a search for lower states in our DFT code, 3 runs (267 atoms): 936 to 1,995 s each on 32 vCPUs (Intel Xeon).", "HISS single point with a search for lower states in our DFT code, 3 runs (267 atoms): 760 to 2,035 s each on 32 vCPUs (AMD EPYC, Intel Xeon).", "HISS single point with a search for lower states in our DFT code (266 atoms): 73 s on one H100.", "r²SCAN displacements of hydrogen in our DFT code, 3 runs (267 atoms): 409 to 426 s each on 16 vCPUs (AMD EPYC, Intel Xeon, Intel Xeon 6975P-C)."]}